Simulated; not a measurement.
{"series": "β-Hydride elimination from NiPr2 in M(NiPr2)2, in the gas", "what_changes": "the central atom, M", "about": "These values are gathered from the members' own records, and the series may have further members that aren't given here. A pair of members is compared in the methods that have both. The methods disagree on it if two put it in opposite orders, each by more than any stated margin, and it's otherwise too close to tell if one is within that margin. Signs are counted likewise. A percentage is null where the mean size is within the margin. Agreement between methods doesn't show that they're right.", "quantities": [{"quantity": "the reaction's enthalpy at 298 K, in kJ/mol", "methods_and_checks": ["Single points, in Gaussian bases, on PBE0-D3(BJ) structures, with shared vibrational and spin–orbit terms. CCSD(T) is in a triple-zeta basis, with MP2's correction to quadruple zeta. A member may never have been made. The check that follows covers only the members that are marked as within it. On 16 measured enthalpies of reductive elimination (of H2, CH4, SiH4 or a halogen, mostly from groups 13 and 14), ωB97M-V is off by a mean of 11 kJ/mol (3.7%), and passes the marks that were set beforehand."], "members": [{"member": "Mg(NiPr2)2", "ωB97M-V": 128.4, "PBE0-D3(BJ)": 137.3, "r²SCAN-D4": 131.6, "ωB97M(2)": 129.9, "CCSD(T)": 135.0}, {"member": "Zn(NiPr2)2", "ωB97M-V": 86.8, "PBE0-D3(BJ)": 93.3, "r²SCAN-D4": 87.3, "ωB97M(2)": 92.4, "CCSD(T)": 99.9}, {"member": "Se(NiPr2)2", "note": "ωB97M-V's barrier is 33 kJ/mol above CCSD(T)'s 170 (both electronic), so the main value is unsure.", "ωB97M-V": 21.8, "PBE0-D3(BJ)": 26.7, "r²SCAN-D4": 18.4, "ωB97M(2)": 23.9, "CCSD(T)": 19.0}, {"member": "Te(NiPr2)2", "note": "ωB97M-V's barrier is 33 kJ/mol above CCSD(T)'s 191 (both electronic), so the main value is unsure. Its own record has more doubts.", "ωB97M-V": 43.5, "PBE0-D3(BJ)": 47.7, "r²SCAN-D4": 39.7, "ωB97M(2)": 47.1, "CCSD(T)": 43.8}], "agreement": {"margin": 4.0, "all methods": {"on_each_member's_sign": {"agree": 4, "disagree": 0}, "on_each_pair's_order": {"agree": 6, "disagree": 0}}, "PBE0-D3(BJ) against ωB97M-V": {"on_each_member's_sign": {"agree": 4, "disagree": 0}, "on_each_pair's_order": {"agree": 6, "disagree": 0}, "mean_difference": 6.13, "mean_absolute_difference_as_percent_of_the_mean_size": 8.7, "mean_absolute_difference_in_changes_between_members_as_percent_of_their_mean_size": 4.3}, "r²SCAN-D4 against ωB97M-V": {"on_each_member's_sign": {"agree": 4, "disagree": 0}, "on_each_pair's_order": {"agree": 6, "disagree": 0}, "mean_difference": -0.875, "mean_absolute_difference_as_percent_of_the_mean_size": 3.9, "mean_absolute_difference_in_changes_between_members_as_percent_of_their_mean_size": 6.9}, "ωB97M(2) against ωB97M-V": {"on_each_member's_sign": {"agree": 4, "disagree": 0}, "on_each_pair's_order": {"agree": 6, "disagree": 0}, "mean_difference": 3.2, "mean_absolute_difference_as_percent_of_the_mean_size": 4.6, "mean_absolute_difference_in_changes_between_members_as_percent_of_their_mean_size": 3.8}, "CCSD(T) against ωB97M-V": {"on_each_member's_sign": {"agree": 4, "disagree": 0}, "on_each_pair's_order": {"agree": 6, "disagree": 0}, "mean_difference": 4.3, "mean_absolute_difference_as_percent_of_the_mean_size": 8.1, "mean_absolute_difference_in_changes_between_members_as_percent_of_their_mean_size": 14.9}}}, {"quantity": "the saddle point's enthalpy over the separate reactants at 298 K, in kJ/mol", "methods_and_checks": ["Single points, in Gaussian bases, on PBE0-D3(BJ) structures, with shared vibrational and spin–orbit terms. CCSD(T) is in a triple-zeta basis, with MP2's correction to quadruple zeta. A member may never have been made. The check that follows covers only the members that are marked as within it. A check on 9 measured activation energies (of β-hydride elimination from alkyls of B, Al and Ga, and of the decay of SiH4, Si2H6 and GeH4) missed its marks, as only 5 gave a saddle in PBE0. With ωB97M-V added for such saddles, 9 of the same cases give one, and ωB97M-V is off by a mean of 10 kJ/mol (6.3%), and most on Si2H6, whose saddle lies under its products. Its changes between like molecules are 83% off, and too few are clear for a verdict."], "members": [{"member": "Mg(NiPr2)2", "note": "In enthalpy the saddle lies below the separate products, so parting those takes more than this barrier.", "ωB97M-V": 118.0, "PBE0-D3(BJ)": 113.7, "r²SCAN-D4": 102.6, "ωB97M(2)": 121.5, "CCSD(T)": 120.9}, {"member": "Zn(NiPr2)2", "ωB97M-V": 168.2, "PBE0-D3(BJ)": 166.2, "r²SCAN-D4": 156.8, "ωB97M(2)": 171.4, "CCSD(T)": 166.9}, {"member": "Se(NiPr2)2", "note": "ωB97M-V's barrier is 33 kJ/mol above CCSD(T)'s 170 (both electronic), so the main value is unsure.", "ωB97M-V": 186.7, "PBE0-D3(BJ)": 154.8, "r²SCAN-D4": 124.3, "ωB97M(2)": 167.7, "CCSD(T)": 153.4}, {"member": "Te(NiPr2)2", "note": "ωB97M-V's barrier is 33 kJ/mol above CCSD(T)'s 191 (both electronic), so the main value is unsure. The DFT code warned of the saddle in r²SCAN-D4 (changed spin), so that method's value is less sure.", "ωB97M-V": 204.3, "PBE0-D3(BJ)": 171.3, "r²SCAN-D4": 143.2, "ωB97M(2)": 187.9, "CCSD(T)": 171.3}], "agreement": {"margin": 4.0, "all methods": {"on_each_member's_sign": {"agree": 4, "disagree": 0}, "on_each_pair's_order": {"agree": 4, "disagree": 2}}, "PBE0-D3(BJ) against ωB97M-V": {"on_each_member's_sign": {"agree": 4, "disagree": 0}, "on_each_pair's_order": {"agree": 5, "disagree": 1}, "mean_difference": -17.8, "mean_absolute_difference_as_percent_of_the_mean_size": 10.5, "mean_absolute_difference_in_changes_between_members_as_percent_of_their_mean_size": 43.5}, "r²SCAN-D4 against ωB97M-V": {"on_each_member's_sign": {"agree": 4, "disagree": 0}, "on_each_pair's_order": {"agree": 4, "disagree": 2}, "mean_difference": -37.6, "mean_absolute_difference_as_percent_of_the_mean_size": 22.2, "mean_absolute_difference_in_changes_between_members_as_percent_of_their_mean_size": 71.6}, "ωB97M(2) against ωB97M-V": {"on_each_member's_sign": {"agree": 4, "disagree": 0}, "on_each_pair's_order": {"agree": 5, "disagree": 0, "too_close_to_tell": 1}, "mean_difference": -7.17, "mean_absolute_difference_as_percent_of_the_mean_size": 6.2, "mean_absolute_difference_in_changes_between_members_as_percent_of_their_mean_size": 31.4}, "CCSD(T) against ωB97M-V": {"on_each_member's_sign": {"agree": 4, "disagree": 0}, "on_each_pair's_order": {"agree": 5, "disagree": 1}, "mean_difference": -16.2, "mean_absolute_difference_as_percent_of_the_mean_size": 10.4, "mean_absolute_difference_in_changes_between_members_as_percent_of_their_mean_size": 50.6}}}]}